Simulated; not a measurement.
{"formula": "Hf5CN4", "space_group": "R-3m", "property": "plasma frequency and Fermi velocity", "method": {"name": "r²SCAN", "program": "The DFT code and BoltzTraP2 26.3.1", "known_error": "In our tests on 28 metals, its plasma frequencies missed the measured ones by 13% in the median and were mostly too high, most of all in the magnets Fe and FeSn, at 1.7 and 2.6 times the measured."}, "notes": ["BoltzTraP2 interpolated the bands from 3813 irreducible k-points. The sums over the Fermi surface are at 300 K, without spin–orbit coupling. The plasma frequency is Drude's, unscreened. All electrons are taken to have one mean free path λ, which isn't calculated. Correlations that make electrons heavier are left out.", "The remaining notes are on the crystal's structure and ground state.", "Another structure of this formula, one from Alexandria in space group I4/m, lies 16 meV per atom below the crystal."], "values": {"plasma_frequency_eV": 7.38, "rms_fermi_velocity_1e5_m_per_s": 9.47, "resistivity_times_mean_free_path_1e-16_ohm_m2": 8.99, "lowest_plasma_frequency_eV": 6.86, "highest_plasma_frequency_eV": 7.63, "resistivity_times_mean_free_path_along_best_axis_1e-16_ohm_m2": 8.44, "resistivity_times_mean_free_path_along_worst_axis_1e-16_ohm_m2": 10.3}, "structure": {"cell": {"a": 3.221, "c": 39.337}, "sites": [["Hf", "3a", 0, 0, 0], ["Hf", "6c", 0, 0, 0.1995], ["Hf", "6c", 0, 0, 0.3992], ["C", "3b", 0, 0, 0.5], ["N", "6c", 0, 0, 0.0984], ["N", "6c", 0, 0, 0.2999]], "relaxed_in": "r²SCAN", "starting_structure": "a calculated one, made by putting other elements into a structure from the Materials Project or the Crystallography Open Database and relaxing it with the learned potential PET-OMat"}, "ground_state": {"method": "r²SCAN", "program": "dft", "energy_above_hull_meV_per_atom": 28, "magnetic_order": "none"}, "notes_on_the_results": {"notes": ["The plasma frequency is 7.63 eV in the ab plane and 6.86 along c, with a root mean square of 7.38. On their own k-mesh, these sums have 0.27 states per eV and atom at the Fermi level.", "The resistivity times λ is 8.44 × 10⁻¹⁶ Ω m² in the ab plane and 10.3 along c, with a harmonic mean of 8.99."]}, "run_times": {"this_property": ["r²SCAN single point with band energies (10 atoms, 400 k-points, bands at 72 k-points): 17 s on 4 vCPUs (AMD EPYC).", "r²SCAN single point with band energies, 9 runs (10 atoms, 400 k-points): from 8 s (bands at 165 k-points) to 36 s (bands at 1,907 k-points) on 16 vCPUs (AMD EPYC), summing to 2.9 min.", "BoltzTraP2, band interpolation and Boltzmann transport, 4 runs (10 atoms, 6 bands): from 10 s (165 irreducible k-points) to 15 s (1,169 irreducible k-points) on 4 vCPUs (Intel Xeon), summing to 49 s.", "BoltzTraP2, band interpolation and Boltzmann transport (10 atoms, 6 bands, 3,813 irreducible k-points): 60 s on 32 vCPUs (AMD EPYC).", "Together these used 83 vCPU-minutes."]}}